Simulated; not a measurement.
{"material": "amorphous Ta₀.₆Al₀.₄O₁.₈N₀.₂ on GaN", "family": "amorphous insulators on GaN and silicon carbide", "design": {"channel": "GaN", "host": "Ta", "guest": "Al", "share": 0.4, "nitrogen": 0.1}, "what": "one periodic stack of amorphous Ta₀.₆Al₀.₄O₁.₈N₀.₂ and GaN(0001), with two interfaces", "formula": "Al15Ga120Ta23H18N128O77", "method": "Quenched from the melt with the learned potential PET-MAD, and partly relaxed in r²SCAN with the channel's inner planes held. The barriers use this stack's line-up, HSE06 edges for the channel, and dielectric-dependent PBE0 edges for the vibrating glass. The channel is two mirrored halves, whose backs are capped with hydrogen and face each other across a gap.", "check_against_measurements": {"summary": "Barriers for holes were compared with 18 photoemission values from three groups, mostly of simple oxides on GaN. A change of insulator within one group's values was 0.63 eV off, against 1.03 eV for predicting no change, but among the metal oxides alone it was hardly better than predicting no change. Barriers for electrons failed the same check (1.6 eV off, no better than no change), and oxynitrides, the interface's own dipole and the other properties are unchecked.", "properties": {"barrier for holes": {"bar": "missed, with an error in a change of 0.63 eV, where 0.5 was allowed and predicting no change gives 1.03", "least_change_taken_as_resolved": "0.65 eV"}}, "failed": {"barrier for electrons": "an error in a change of 1.63 eV, against a bar of 0.50 and 1.60 for predicting no change"}}, "known_limit": "Against 12 measured cases on GaN and SiC, ten of this method's conduction edges were within about 0.8 eV, as often high as low. MgO's was about 3 eV too low, and that of an oxide of Al and Ti 1.5 eV too high. So a change in the barrier for electrons between insulators was no better than predicting none.", "caveats": ["By our own rule, a cell is partly crystallised if its cations' strongest Bragg peak is over half a perfect crystal's. Glassy ones have 0.15 to 0.4 of it, and some lie between.", "The hybrid's gaps of these glasses can miss those of real films by about 2 eV either way. Silica's is 9.9 eV against a measured 8.9 (Afanas'ev and Stesmans, 2000), and MgO's barriers on GaN are 2.3 eV for holes and 0.1 for electrons, against a measured 1.2 and 2.8 (Supardan and colleagues, 2019)."], "against_photoemission": "This very pair wasn't compared. In the check's Ta₂O₅ on GaN, the insulator's conduction edge over the channel's valence edge is 0.78 eV above one group's measured value, and the barrier for holes is 0.44 eV above one group's measured value. Nitrogen moves the valence edge, and this design may miss by another amount.", "quench_ps": 13.8, "partly_crystallised": false, "strongest_bragg_peak_of_the_cations": 0.225, "barriers_ev": {"electrons": 1.517, "holes": 0.786}, "r2scan_gap_at_one_k_point_ev": 2.153, "largest_force_left_ev_angstrom": 0.355, "structure_from_learned_potential": {"lattice_angstrom": [[9.567, 5.524, 0.0], [-9.567, 5.524, 0.0], [0.0, 0.0, 46.359]], "sites_fractional": [["Ga", 0.9945, 0.4999, 0.6015], ["Ga", 0.1647, 0.8362, 0.6061], ["Ga", 0.9986, 0.0016, 0.6046], ["Ga", 0.1606, 0.3328, 0.6052], ["Ga", 0.3224, 0.6614, 0.6049], ["Ga", 0.3315, 0.1682, 0.6028], ["Ga", 0.5006, 0.4956, 0.6049], ["Ga", 0.6605, 0.8261, 0.6056], ["Ga", 0.4939, 0.995, 0.6019], ["Ga", 0.66, 0.3269, 0.6065], ["Ga", 0.832, 0.6649, 0.6074], ["Ga", 0.8302, 0.1631, 0.6038], ["N", 0.1621, 0.6694, 0.5897], ["N", 0.3301, 0.0004, 0.5901], ["N", 0.1639, 0.1689, 0.5906], ["N", 0.3323, 0.4979, 0.5927], ["N", 0.4949, 0.8263, 0.5913], ["N", 0.5001, 0.3315, 0.5904], ["N", 0.6662, 0.6636, 0.5916], ["N", 0.8276, 0.994, 0.5917], ["N", 0.6635, 0.164, 0.5912], ["N", 0.8222, 0.4956, 0.5917], ["N", 0.996, 0.8325, 0.5922], ["N", 0.9941, 0.3301, 0.59], ["Ga", 0.1668, 0.668, 0.5485], ["Ga", 0.3321, 0.9995, 0.5485], ["Ga", 0.1662, 0.1672, 0.5488], ["Ga", 0.3334, 0.4997, 0.5497], ["Ga", 0.4996, 0.8317, 0.5491], ["Ga", 0.5007, 0.3334, 0.5488], ["Ga", 0.6673, 0.6663, 0.5496], ["Ga", 0.8325, 0.9987, 0.5493], ["Ga", 0.6667, 0.1674, 0.549], ["Ga", 0.8307, 0.4997, 0.5494], ["Ga", 0.9995, 0.8327, 0.5498], ["Ga", 0.9996, 0.3327, 0.5485], ["N", 0.0, 0.5, 0.5354], ["N", 0.1667, 0.8333, 0.5354], ["N", 0.0, 0.0, 0.5354], ["N", 0.1667, 0.3333, 0.5354], ["N", 0.3333, 0.6667, 0.5354], ["N", 0.3333, 0.1667, 0.5354], ["N", 0.5, 0.5, 0.5354], ["N", 0.6667, 0.8333, 0.5354], ["N", 0.5, 0.0, 0.5354], ["N", 0.6667, 0.3333, 0.5354], ["N", 0.8333, 0.6667, 0.5354], ["N", 0.8333, 0.1667, 0.5354], ["Ga", 0.0, 0.5, 0.4932], ["Ga", 0.1667, 0.8333, 0.4932], ["Ga", 0.0, 0.0, 0.4932], ["Ga", 0.1667, 0.3333, 0.4932], ["Ga", 0.3333, 0.6667, 0.4932], ["Ga", 0.3333, 0.1667, 0.4932], ["Ga", 0.5, 0.5, 0.4932], ["Ga", 0.6667, 0.8333, 0.4932], ["Ga", 0.5, 0.0, 0.4932], ["Ga", 0.6667, 0.3333, 0.4932], ["Ga", 0.8333, 0.6667, 0.4932], ["Ga", 0.8333, 0.1667, 0.4932], ["N", 0.1667, 0.6667, 0.4794], ["N", 0.3333, 1.0, 0.4794], ["N", 0.1667, 0.1667, 0.4794], ["N", 0.3333, 0.5, 0.4794], ["N", 0.5, 0.8333, 0.4794], ["N", 0.5, 0.3333, 0.4794], ["N", 0.6667, 0.6667, 0.4794], ["N", 0.8333, 1.0, 0.4794], ["N", 0.6667, 0.1667, 0.4794], ["N", 0.8333, 0.5, 0.4794], ["N", 0.0, 0.8333, 0.4794], ["N", 1.0, 0.3333, 0.4794], ["Ga", 0.1667, 0.6667, 0.4372], ["Ga", 0.3333, 1.0, 0.4372], ["Ga", 0.1667, 0.1667, 0.4372], ["Ga", 0.3333, 0.5, 0.4372], ["Ga", 0.5, 0.8333, 0.4372], ["Ga", 0.5, 0.3333, 0.4372], ["Ga", 0.6667, 0.6667, 0.4372], ["Ga", 0.8333, 1.0, 0.4372], ["Ga", 0.6667, 0.1667, 0.4372], ["Ga", 0.8333, 0.5, 0.4372], ["Ga", 0.0, 0.8333, 0.4372], ["Ga", 1.0, 0.3333, 0.4372], ["N", 0.0, 0.5, 0.4233], ["N", 0.1667, 0.8333, 0.4233], ["N", 0.0, 0.0, 0.4233], ["N", 0.1667, 0.3333, 0.4233], ["N", 0.3333, 0.6667, 0.4233], ["N", 0.3333, 0.1667, 0.4233], ["N", 0.5, 0.5, 0.4233], ["N", 0.6667, 0.8333, 0.4233], ["N", 0.5, 0.0, 0.4233], ["N", 0.6667, 0.3333, 0.4233], ["N", 0.8333, 0.6667, 0.4233], ["N", 0.8333, 0.1667, 0.4233], ["Ga", 0.0, 0.5, 0.3811], ["Ga", 0.1667, 0.8333, 0.3811], ["Ga", 0.0, 0.0, 0.3811], ["Ga", 0.1667, 0.3333, 0.3811], ["Ga", 0.3333, 0.6667, 0.3811], ["Ga", 0.3333, 0.1667, 0.3811], ["Ga", 0.5, 0.5, 0.3811], ["Ga", 0.6667, 0.8333, 0.3811], ["Ga", 0.5, 0.0, 0.3811], ["Ga", 0.6667, 0.3333, 0.3811], ["Ga", 0.8333, 0.6667, 0.3811], ["Ga", 0.8333, 0.1667, 0.3811], ["N", 0.1667, 0.6667, 0.3673], ["N", 0.3333, 1.0, 0.3673], ["N", 0.1667, 0.1667, 0.3673], ["N", 0.3333, 0.5, 0.3673], ["N", 0.5, 0.8333, 0.3673], ["N", 0.5, 0.3333, 0.3673], ["N", 0.6667, 0.6667, 0.3673], ["N", 0.8333, 1.0, 0.3673], ["N", 0.6667, 0.1667, 0.3673], ["N", 0.8333, 0.5, 0.3673], ["N", 0.0, 0.8333, 0.3673], ["N", 1.0, 0.3333, 0.3673], ["H", 0.3333, 1.0, 0.3453], ["H", 0.1667, 0.1667, 0.3453], ["H", 0.3333, 0.5, 0.3453], ["H", 0.5, 0.8333, 0.3453], ["H", 0.6667, 0.6667, 0.3453], ["H", 0.6667, 0.1667, 0.3453], ["H", 0.8333, 0.5, 0.3453], ["H", 0.0, 0.8333, 0.3453], ["H", 1.0, 0.3333, 0.3453], ["Ga", 0.0051, 0.4968, 0.9997], ["Ga", 0.1714, 0.8281, 0.9981], ["Ga", 0.0077, 0.9991, 0.0006], ["Ga", 0.168, 0.3295, 0.0005], ["Ga", 0.3362, 0.669, 0.001], ["Ga", 0.3398, 0.1669, 0.9997], ["Ga", 0.5057, 0.4999, 0.9999], ["Ga", 0.6683, 0.8371, 0.9994], ["Ga", 0.5001, 0.9997, 0.0016], ["Ga", 0.6714, 0.3345, 0.0004], ["Ga", 0.8378, 0.6683, 0.0004], ["Ga", 0.8348, 0.1629, 0.0013], ["N", 0.1682, 0.664, 0.0145], ["N", 0.3314, 0.9973, 0.014], ["N", 0.1727, 0.1666, 0.0142], ["N", 0.3368, 0.4989, 0.0123], ["N", 0.5037, 0.8356, 0.0147], ["N", 0.5043, 0.3338, 0.0142], ["N", 0.6705, 0.6706, 0.0131], ["N", 0.8391, 0.9976, 0.0137], ["N", 0.6699, 0.1674, 0.0142], ["N", 0.8376, 0.5012, 0.0132], ["N", 0.0042, 0.8309, 0.0137], ["N", 0.0024, 0.3283, 0.015], ["Ga", 0.1665, 0.6667, 0.0559], ["Ga", 0.3321, 0.9992, 0.0558], ["Ga", 0.1676, 0.1667, 0.056], ["Ga", 0.3336, 0.4997, 0.0555], ["Ga", 0.5008, 0.8338, 0.0563], ["Ga", 0.5003, 0.3331, 0.056], ["Ga", 0.6675, 0.6678, 0.0556], ["Ga", 0.8342, 0.9995, 0.0559], ["Ga", 0.6673, 0.167, 0.0562], ["Ga", 0.8343, 0.5002, 0.0557], ["Ga", 0.0011, 0.833, 0.0557], ["Ga", 0.0004, 0.3329, 0.0563], ["N", 0.0, 0.5, 0.0698], ["N", 0.1667, 0.8333, 0.0698], ["N", 0.0, 0.0, 0.0698], ["N", 0.1667, 0.3333, 0.0698], ["N", 0.3333, 0.6667, 0.0698], ["N", 0.3333, 0.1667, 0.0698], ["N", 0.5, 0.5, 0.0698], ["N", 0.6667, 0.8333, 0.0698], ["N", 0.5, 0.0, 0.0698], ["N", 0.6667, 0.3333, 0.0698], ["N", 0.8333, 0.6667, 0.0698], ["N", 0.8333, 0.1667, 0.0698], ["Ga", 0.0, 0.5, 0.112], ["Ga", 0.1667, 0.8333, 0.112], ["Ga", 0.0, 0.0, 0.112], ["Ga", 0.1667, 0.3333, 0.112], ["Ga", 0.3333, 0.6667, 0.112], ["Ga", 0.3333, 0.1667, 0.112], ["Ga", 0.5, 0.5, 0.112], ["Ga", 0.6667, 0.8333, 0.112], ["Ga", 0.5, 0.0, 0.112], ["Ga", 0.6667, 0.3333, 0.112], ["Ga", 0.8333, 0.6667, 0.112], ["Ga", 0.8333, 0.1667, 0.112], ["N", 0.1667, 0.6667, 0.1259], ["N", 0.3333, 1.0, 0.1259], ["N", 0.1667, 0.1667, 0.1259], ["N", 0.3333, 0.5, 0.1259], ["N", 0.5, 0.8333, 0.1259], ["N", 0.5, 0.3333, 0.1259], ["N", 0.6667, 0.6667, 0.1259], ["N", 0.8333, 1.0, 0.1259], ["N", 0.6667, 0.1667, 0.1259], ["N", 0.8333, 0.5, 0.1259], ["N", 0.0, 0.8333, 0.1259], ["N", 1.0, 0.3333, 0.1259], ["Ga", 0.1667, 0.6667, 0.1681], ["Ga", 0.3333, 1.0, 0.1681], ["Ga", 0.1667, 0.1667, 0.1681], ["Ga", 0.3333, 0.5, 0.1681], ["Ga", 0.5, 0.8333, 0.1681], ["Ga", 0.5, 0.3333, 0.1681], ["Ga", 0.6667, 0.6667, 0.1681], ["Ga", 0.8333, 1.0, 0.1681], ["Ga", 0.6667, 0.1667, 0.1681], ["Ga", 0.8333, 0.5, 0.1681], ["Ga", 0.0, 0.8333, 0.1681], ["Ga", 1.0, 0.3333, 0.1681], ["N", 0.0, 0.5, 0.1819], ["N", 0.1667, 0.8333, 0.1819], ["N", 0.0, 0.0, 0.1819], ["N", 0.1667, 0.3333, 0.1819], ["N", 0.3333, 0.6667, 0.1819], ["N", 0.3333, 0.1667, 0.1819], ["N", 0.5, 0.5, 0.1819], ["N", 0.6667, 0.8333, 0.1819], ["N", 0.5, 0.0, 0.1819], ["N", 0.6667, 0.3333, 0.1819], ["N", 0.8333, 0.6667, 0.1819], ["N", 0.8333, 0.1667, 0.1819], ["Ga", 0.0, 0.5, 0.2241], ["Ga", 0.1667, 0.8333, 0.2241], ["Ga", 0.0, 0.0, 0.2241], ["Ga", 0.1667, 0.3333, 0.2241], ["Ga", 0.3333, 0.6667, 0.2241], ["Ga", 0.3333, 0.1667, 0.2241], ["Ga", 0.5, 0.5, 0.2241], ["Ga", 0.6667, 0.8333, 0.2241], ["Ga", 0.5, 0.0, 0.2241], ["Ga", 0.6667, 0.3333, 0.2241], ["Ga", 0.8333, 0.6667, 0.2241], ["Ga", 0.8333, 0.1667, 0.2241], ["N", 0.1667, 0.6667, 0.2379], ["N", 0.3333, 1.0, 0.2379], ["N", 0.1667, 0.1667, 0.2379], ["N", 0.3333, 0.5, 0.2379], ["N", 0.5, 0.8333, 0.2379], ["N", 0.5, 0.3333, 0.2379], ["N", 0.6667, 0.6667, 0.2379], ["N", 0.8333, 1.0, 0.2379], ["N", 0.6667, 0.1667, 0.2379], ["N", 0.8333, 0.5, 0.2379], ["N", 0.0, 0.8333, 0.2379], ["N", 1.0, 0.3333, 0.2379], ["H", 0.3333, 1.0, 0.2599], ["H", 0.1667, 0.1667, 0.2599], ["H", 0.3333, 0.5, 0.2599], ["H", 0.5, 0.8333, 0.2599], ["H", 0.6667, 0.6667, 0.2599], ["H", 0.6667, 0.1667, 0.2599], ["H", 0.8333, 0.5, 0.2599], ["H", 0.0, 0.8333, 0.2599], ["H", 1.0, 0.3333, 0.2599], ["O", 0.1019, 0.7605, 0.854], ["O", 0.3886, 0.1107, 0.9086], ["Al", 0.4993, 0.0704, 0.8282], ["Al", 0.3293, 0.8356, 0.6567], ["O", 0.192, 0.7402, 0.7953], ["O", 0.5373, 0.4782, 0.6441], ["O", 0.8484, 0.5275, 0.905], ["O", 0.8933, 0.0229, 0.9176], ["O", 0.2807, 0.6634, 0.6436], ["Al", 0.277, 0.8551, 0.8671], ["O", 0.6216, 0.2707, 0.6474], ["O", 0.6493, 0.5964, 0.7514], ["O", 0.0796, 0.3486, 0.7661], ["O", 0.3638, 0.5394, 0.7483], ["O", 0.5333, 0.1716, 0.7394], ["Ta", 0.8212, 0.1111, 0.8327], ["O", 0.8428, 0.1591, 0.9613], ["O", 0.6448, 0.7782, 0.6451], ["Ta", 0.926, 0.7293, 0.8329], ["O", 0.1399, 0.285, 0.9598], ["Ta", 0.5314, 0.1784, 0.9366], ["N", 0.0584, 0.8994, 0.6927], ["Ta", 0.9683, 0.4492, 0.8915], ["O", 0.6634, 0.3468, 0.9599], ["O", 0.1544, 0.8039, 0.9588], ["O", 0.3671, 0.1517, 0.6929], ["Ta", 0.0984, 0.4873, 0.6672], ["O", 0.9653, 0.3173, 0.6861], ["O", 0.796, 0.3461, 0.8656], ["O", 0.9864, 0.5148, 0.6399], ["O", 0.3275, 0.753, 0.8463], ["O", 0.1375, 0.061, 0.8579], ["O", 0.382, 0.6267, 0.9072], ["Ta", 0.6496, 0.6503, 0.6699], ["O", 0.8045, 0.1371, 0.6438], ["Ta", 0.987, 0.987, 0.886], ["O", 0.9274, 0.679, 0.7405], ["Ta", 0.53, 0.4915, 0.838], ["Ta", 0.2913, 0.7064, 0.9257], ["O", 0.6271, 0.8711, 0.9009], ["Al", 0.1845, 0.1595, 0.9459], ["O", 0.9598, 0.5701, 0.8211], ["Ta", 0.5039, 0.4991, 0.7277], ["O", 0.1226, 0.3502, 0.6436], ["O", 0.1756, 0.1972, 0.7847], ["O", 0.1756, 0.1545, 0.9075], ["Al", 0.8258, 0.7111, 0.7625], ["N", 0.4771, 0.8779, 0.7458], ["Al", 0.4909, 0.3076, 0.6645], ["O", 0.5055, 0.6331, 0.6991], ["O", 0.258, 0.999, 0.7508], ["O", 0.4918, 0.0399, 0.9636], ["Al", 0.9961, 0.3086, 0.9489], ["O", 0.5931, 0.362, 0.9102], ["O", 0.7764, 0.7393, 0.6989], ["Al", 0.7075, 0.4336, 0.8802], ["Al", 0.6446, 0.1239, 0.6575], ["Al", 0.0238, 0.6142, 0.7267], ["N", 0.2052, 0.7008, 0.7398], ["Ta", 0.8972, 0.3241, 0.7668], ["O", 0.1098, 0.5974, 0.913], ["Ta", 0.6085, 0.0609, 0.7326], ["O", 0.7783, 0.1406, 0.7536], ["O", 0.2317, 0.5393, 0.6968], ["N", 0.7228, 0.5255, 0.8448], ["O", 0.5655, 0.4359, 0.6946], ["O", 0.6565, 0.6303, 0.9082], ["Al", 0.9158, 0.8933, 0.714], ["Ta", 0.7226, 0.0006, 0.9301], ["Ta", 0.3086, 0.8733, 0.7673], ["O", 0.3485, 0.1911, 0.9596], ["O", 0.0822, 0.4849, 0.8592], ["Ta", 0.6894, 0.5315, 0.9363], ["O", 0.3661, 0.0325, 0.8545], ["O", 0.3768, 0.3152, 0.7423], ["O", 0.0145, 0.4608, 0.9625], ["O", 0.3787, 0.8276, 0.6913], ["O", 0.3396, 0.1947, 0.642], ["Ta", 0.9723, 0.1599, 0.6719], ["O", 0.4909, 0.9792, 0.6422], ["N", 0.1803, 0.8664, 0.6468], ["O", 0.8754, 0.0197, 0.6979], ["O", 0.0561, 0.8957, 0.8092], ["O", 0.8408, 0.6791, 0.6485], ["N", 0.8814, 0.2849, 0.813], ["O", 0.8533, 0.6822, 0.9581], ["O", 0.4315, 0.9891, 0.7958], ["Ta", 0.1865, 0.0539, 0.6709], ["O", 0.0533, 0.9941, 0.9614], ["Ta", 0.2653, 0.402, 0.7796], ["O", 0.8718, 0.0186, 0.8054], ["Al", 0.3691, 0.1565, 0.7321], ["O", 0.0385, 0.621, 0.688], ["O", 0.6553, 0.1299, 0.9187], ["Ta", 0.0197, 0.0112, 0.7862], ["O", 0.554, 0.518, 0.9611], ["O", 0.3342, 0.8584, 0.9023], ["O", 0.0192, 0.8662, 0.909], ["O", 0.6461, 0.0879, 0.6938], ["O", 0.4341, 0.4475, 0.8016], ["Al", 0.0116, 0.745, 0.6682], ["Ta", 0.3518, 0.7006, 0.7207], ["O", 0.1465, 0.1919, 0.6872], ["Ta", 0.1676, 0.6221, 0.8276], ["O", 0.6647, 0.8761, 0.9607], ["Al", 0.5501, 0.6936, 0.8924], ["O", 0.8798, 0.8315, 0.8596], ["O", 0.9379, 0.4353, 0.7351], ["O", 0.9158, 0.1056, 0.8647], ["O", 0.7793, 0.4002, 0.78], ["O", 0.3521, 0.7088, 0.963], ["O", 0.6314, 0.0329, 0.8385], ["O", 0.9693, 0.3076, 0.9115], ["N", 0.4208, 0.3383, 0.8619], ["O", 0.5857, 0.2514, 0.8232], ["Al", 0.0224, 0.8295, 0.9455], ["O", 0.5349, 0.6421, 0.8557], ["Ta", 0.776, 0.3855, 0.8207], ["Ta", 0.3111, 0.1592, 0.8773], ["O", 0.0257, 0.0475, 0.6437], ["O", 0.8118, 0.6967, 0.8], ["O", 0.2294, 0.5091, 0.807], ["N", 0.9206, 0.9096, 0.7535]]}, "structure_after_r2scan": {"lattice_angstrom": [[9.567, 5.524, 0.0], [-9.567, 5.524, 0.0], [0.0, 0.0, 46.359]], "sites_fractional": [["Ga", 0.9946, 0.5008, 0.6019], ["Ga", 0.1647, 0.837, 0.6063], ["Ga", 0.9989, 0.0026, 0.6047], ["Ga", 0.161, 0.3341, 0.6055], ["Ga", 0.3231, 0.6629, 0.6053], ["Ga", 0.3317, 0.169, 0.6029], ["Ga", 0.5012, 0.4964, 0.605], ["Ga", 0.6602, 0.8262, 0.6059], ["Ga", 0.494, 0.9957, 0.6022], ["Ga", 0.6602, 0.3278, 0.6066], ["Ga", 0.8318, 0.6658, 0.6078], ["Ga", 0.8302, 0.1637, 0.6038], ["N", 0.1626, 0.6698, 0.5899], ["N", 0.3305, 0.0013, 0.5902], ["N", 0.1642, 0.17, 0.5907], ["N", 0.3327, 0.4993, 0.5929], ["N", 0.4952, 0.8273, 0.5915], ["N", 0.5004, 0.3322, 0.5904], ["N", 0.6665, 0.6644, 0.5917], ["N", 0.8274, 0.9946, 0.5919], ["N", 0.6636, 0.1648, 0.5913], ["N", 0.8226, 0.4967, 0.5919], ["N", 0.996, 0.8334, 0.5923], ["N", 0.9944, 0.331, 0.5903], ["Ga", 0.1668, 0.6681, 0.5487], ["Ga", 0.3322, 0.9997, 0.5487], ["Ga", 0.1663, 0.1675, 0.549], ["Ga", 0.3335, 0.5, 0.5498], ["Ga", 0.4996, 0.8318, 0.5492], ["Ga", 0.5008, 0.3335, 0.5489], ["Ga", 0.6675, 0.6665, 0.5497], ["Ga", 0.8324, 0.9987, 0.5494], ["Ga", 0.6666, 0.1674, 0.5491], ["Ga", 0.8307, 0.4998, 0.5496], ["Ga", 0.9994, 0.8327, 0.5499], ["Ga", 0.9996, 0.333, 0.5487], ["N", 0.0, 0.5, 0.5354], ["N", 0.1667, 0.8333, 0.5354], ["N", 0.0, 0.0, 0.5354], ["N", 0.1667, 0.3333, 0.5354], ["N", 0.3333, 0.6667, 0.5354], ["N", 0.3333, 0.1667, 0.5354], ["N", 0.5, 0.5, 0.5354], ["N", 0.6667, 0.8333, 0.5354], ["N", 0.5, 0.0, 0.5354], ["N", 0.6667, 0.3333, 0.5354], ["N", 0.8333, 0.6667, 0.5354], ["N", 0.8333, 0.1667, 0.5354], ["Ga", 0.0, 0.5, 0.4932], ["Ga", 0.1667, 0.8333, 0.4932], ["Ga", 0.0, 0.0, 0.4932], ["Ga", 0.1667, 0.3333, 0.4932], ["Ga", 0.3333, 0.6667, 0.4932], ["Ga", 0.3333, 0.1667, 0.4932], ["Ga", 0.5, 0.5, 0.4932], ["Ga", 0.6667, 0.8333, 0.4932], ["Ga", 0.5, 0.0, 0.4932], ["Ga", 0.6667, 0.3333, 0.4932], ["Ga", 0.8333, 0.6667, 0.4932], ["Ga", 0.8333, 0.1667, 0.4932], ["N", 0.1667, 0.6667, 0.4794], ["N", 0.3333, 1.0, 0.4794], ["N", 0.1667, 0.1667, 0.4794], ["N", 0.3333, 0.5, 0.4794], ["N", 0.5, 0.8333, 0.4794], ["N", 0.5, 0.3333, 0.4794], ["N", 0.6667, 0.6667, 0.4794], ["N", 0.8333, 1.0, 0.4794], ["N", 0.6667, 0.1667, 0.4794], ["N", 0.8333, 0.5, 0.4794], ["N", 0.0, 0.8333, 0.4794], ["N", 1.0, 0.3333, 0.4794], ["Ga", 0.1667, 0.6667, 0.4372], ["Ga", 0.3333, 1.0, 0.4372], ["Ga", 0.1667, 0.1667, 0.4372], ["Ga", 0.3333, 0.5, 0.4372], ["Ga", 0.5, 0.8333, 0.4372], ["Ga", 0.5, 0.3333, 0.4372], ["Ga", 0.6667, 0.6667, 0.4372], ["Ga", 0.8333, 1.0, 0.4372], ["Ga", 0.6667, 0.1667, 0.4372], ["Ga", 0.8333, 0.5, 0.4372], ["Ga", 0.0, 0.8333, 0.4372], ["Ga", 1.0, 0.3333, 0.4372], ["N", 0.0, 0.5, 0.4233], ["N", 0.1667, 0.8333, 0.4233], ["N", 0.0, 0.0, 0.4233], ["N", 0.1667, 0.3333, 0.4233], ["N", 0.3333, 0.6667, 0.4233], ["N", 0.3333, 0.1667, 0.4233], ["N", 0.5, 0.5, 0.4233], ["N", 0.6667, 0.8333, 0.4233], ["N", 0.5, 0.0, 0.4233], ["N", 0.6667, 0.3333, 0.4233], ["N", 0.8333, 0.6667, 0.4233], ["N", 0.8333, 0.1667, 0.4233], ["Ga", 0.0, 0.5, 0.3811], ["Ga", 0.1667, 0.8333, 0.3811], ["Ga", 0.0, 0.0, 0.3811], ["Ga", 0.1667, 0.3333, 0.3811], ["Ga", 0.3333, 0.6667, 0.3811], ["Ga", 0.3333, 0.1667, 0.3811], ["Ga", 0.5, 0.5, 0.3811], ["Ga", 0.6667, 0.8333, 0.3811], ["Ga", 0.5, 0.0, 0.3811], ["Ga", 0.6667, 0.3333, 0.3811], ["Ga", 0.8333, 0.6667, 0.3811], ["Ga", 0.8333, 0.1667, 0.3811], ["N", 0.1667, 0.6667, 0.3673], ["N", 0.3333, 1.0, 0.3673], ["N", 0.1667, 0.1667, 0.3673], ["N", 0.3333, 0.5, 0.3673], ["N", 0.5, 0.8333, 0.3673], ["N", 0.5, 0.3333, 0.3673], ["N", 0.6667, 0.6667, 0.3673], ["N", 0.8333, 1.0, 0.3673], ["N", 0.6667, 0.1667, 0.3673], ["N", 0.8333, 0.5, 0.3673], ["N", 0.0, 0.8333, 0.3673], ["N", 1.0, 0.3333, 0.3673], ["H", 0.3333, 1.0, 0.3453], ["H", 0.1667, 0.1667, 0.3453], ["H", 0.3333, 0.5, 0.3453], ["H", 0.5, 0.8333, 0.3453], ["H", 0.6667, 0.6667, 0.3453], ["H", 0.6667, 0.1667, 0.3453], ["H", 0.8333, 0.5, 0.3453], ["H", 0.0, 0.8333, 0.3453], ["H", 1.0, 0.3333, 0.3453], ["Ga", 0.0128, 0.5031, 0.9991], ["Ga", 0.1695, 0.8298, 0.9987], ["Ga", 0.007, 0.0007, 0.0009], ["Ga", 0.1676, 0.3317, 0.0002], ["Ga", 0.3377, 0.6735, 0.0011], ["Ga", 0.3398, 0.1691, 0.0008], ["Ga", 0.5041, 0.5012, 0.0014], ["Ga", 0.6697, 0.84, 0.0003], ["Ga", 0.5008, 0.9995, 0.0012], ["Ga", 0.671, 0.3354, 0.0002], ["Ga", 0.836, 0.669, 0.9999], ["Ga", 0.8344, 0.1659, 0.0005], ["N", 0.1696, 0.6684, 0.015], ["N", 0.332, 0.9983, 0.0137], ["N", 0.1722, 0.1686, 0.0143], ["N", 0.335, 0.5014, 0.0125], ["N", 0.5053, 0.8375, 0.0154], ["N", 0.5049, 0.3352, 0.0149], ["N", 0.6713, 0.6724, 0.0136], ["N", 0.841, 0.0025, 0.0139], ["N", 0.6697, 0.1687, 0.0142], ["N", 0.841, 0.5031, 0.0121], ["N", 0.0027, 0.8319, 0.0137], ["N", 0.0024, 0.3324, 0.0143], ["Ga", 0.1665, 0.6671, 0.0562], ["Ga", 0.3324, 0.9991, 0.0557], ["Ga", 0.1674, 0.167, 0.0562], ["Ga", 0.3331, 0.5001, 0.0556], ["Ga", 0.5008, 0.8342, 0.0566], ["Ga", 0.5005, 0.3331, 0.0564], ["Ga", 0.6679, 0.6682, 0.0559], ["Ga", 0.8345, 0.0005, 0.0559], ["Ga", 0.6671, 0.1671, 0.056], ["Ga", 0.8349, 0.5005, 0.0552], ["Ga", 0.0007, 0.8329, 0.0558], ["Ga", 0.0002, 0.3333, 0.0559], ["N", 0.0, 0.5, 0.0698], ["N", 0.1667, 0.8333, 0.0698], ["N", 0.0, 0.0, 0.0698], ["N", 0.1667, 0.3333, 0.0698], ["N", 0.3333, 0.6667, 0.0698], ["N", 0.3333, 0.1667, 0.0698], ["N", 0.5, 0.5, 0.0698], ["N", 0.6667, 0.8333, 0.0698], ["N", 0.5, 0.0, 0.0698], ["N", 0.6667, 0.3333, 0.0698], ["N", 0.8333, 0.6667, 0.0698], ["N", 0.8333, 0.1667, 0.0698], ["Ga", 0.0, 0.5, 0.112], ["Ga", 0.1667, 0.8333, 0.112], ["Ga", 0.0, 0.0, 0.112], ["Ga", 0.1667, 0.3333, 0.112], ["Ga", 0.3333, 0.6667, 0.112], ["Ga", 0.3333, 0.1667, 0.112], ["Ga", 0.5, 0.5, 0.112], ["Ga", 0.6667, 0.8333, 0.112], ["Ga", 0.5, 0.0, 0.112], ["Ga", 0.6667, 0.3333, 0.112], ["Ga", 0.8333, 0.6667, 0.112], ["Ga", 0.8333, 0.1667, 0.112], ["N", 0.1667, 0.6667, 0.1259], ["N", 0.3333, 1.0, 0.1259], ["N", 0.1667, 0.1667, 0.1259], ["N", 0.3333, 0.5, 0.1259], ["N", 0.5, 0.8333, 0.1259], ["N", 0.5, 0.3333, 0.1259], ["N", 0.6667, 0.6667, 0.1259], ["N", 0.8333, 1.0, 0.1259], ["N", 0.6667, 0.1667, 0.1259], ["N", 0.8333, 0.5, 0.1259], ["N", 0.0, 0.8333, 0.1259], ["N", 1.0, 0.3333, 0.1259], ["Ga", 0.1667, 0.6667, 0.1681], ["Ga", 0.3333, 1.0, 0.1681], ["Ga", 0.1667, 0.1667, 0.1681], ["Ga", 0.3333, 0.5, 0.1681], ["Ga", 0.5, 0.8333, 0.1681], ["Ga", 0.5, 0.3333, 0.1681], ["Ga", 0.6667, 0.6667, 0.1681], ["Ga", 0.8333, 1.0, 0.1681], ["Ga", 0.6667, 0.1667, 0.1681], ["Ga", 0.8333, 0.5, 0.1681], ["Ga", 0.0, 0.8333, 0.1681], ["Ga", 1.0, 0.3333, 0.1681], ["N", 0.0, 0.5, 0.1819], ["N", 0.1667, 0.8333, 0.1819], ["N", 0.0, 0.0, 0.1819], ["N", 0.1667, 0.3333, 0.1819], ["N", 0.3333, 0.6667, 0.1819], ["N", 0.3333, 0.1667, 0.1819], ["N", 0.5, 0.5, 0.1819], ["N", 0.6667, 0.8333, 0.1819], ["N", 0.5, 0.0, 0.1819], ["N", 0.6667, 0.3333, 0.1819], ["N", 0.8333, 0.6667, 0.1819], ["N", 0.8333, 0.1667, 0.1819], ["Ga", 0.0, 0.5, 0.2241], ["Ga", 0.1667, 0.8333, 0.2241], ["Ga", 0.0, 0.0, 0.2241], ["Ga", 0.1667, 0.3333, 0.2241], ["Ga", 0.3333, 0.6667, 0.2241], ["Ga", 0.3333, 0.1667, 0.2241], ["Ga", 0.5, 0.5, 0.2241], ["Ga", 0.6667, 0.8333, 0.2241], ["Ga", 0.5, 0.0, 0.2241], ["Ga", 0.6667, 0.3333, 0.2241], ["Ga", 0.8333, 0.6667, 0.2241], ["Ga", 0.8333, 0.1667, 0.2241], ["N", 0.1667, 0.6667, 0.2379], ["N", 0.3333, 1.0, 0.2379], ["N", 0.1667, 0.1667, 0.2379], ["N", 0.3333, 0.5, 0.2379], ["N", 0.5, 0.8333, 0.2379], ["N", 0.5, 0.3333, 0.2379], ["N", 0.6667, 0.6667, 0.2379], ["N", 0.8333, 1.0, 0.2379], ["N", 0.6667, 0.1667, 0.2379], ["N", 0.8333, 0.5, 0.2379], ["N", 0.0, 0.8333, 0.2379], ["N", 1.0, 0.3333, 0.2379], ["H", 0.3333, 1.0, 0.2599], ["H", 0.1667, 0.1667, 0.2599], ["H", 0.3333, 0.5, 0.2599], ["H", 0.5, 0.8333, 0.2599], ["H", 0.6667, 0.6667, 0.2599], ["H", 0.6667, 0.1667, 0.2599], ["H", 0.8333, 0.5, 0.2599], ["H", 0.0, 0.8333, 0.2599], ["H", 1.0, 0.3333, 0.2599], ["O", 0.0889, 0.7719, 0.8542], ["O", 0.3707, 0.1017, 0.9104], ["Al", 0.488, 0.0727, 0.8295], ["Al", 0.3304, 0.8394, 0.6574], ["O", 0.1764, 0.7444, 0.7955], ["O", 0.5378, 0.4792, 0.644], ["O", 0.8032, 0.5304, 0.9032], ["O", 0.8685, 0.0256, 0.9156], ["O", 0.2822, 0.6671, 0.6442], ["Al", 0.2601, 0.8557, 0.8699], ["O", 0.6224, 0.2728, 0.6477], ["O", 0.6457, 0.6001, 0.7514], ["O", 0.0662, 0.3663, 0.768], ["O", 0.3581, 0.5405, 0.7493], ["O", 0.5321, 0.1688, 0.7403], ["Ta", 0.8124, 0.1227, 0.8326], ["O", 0.8441, 0.1815, 0.9608], ["O", 0.6414, 0.7776, 0.6453], ["Ta", 0.9147, 0.7422, 0.8327], ["O", 0.1362, 0.2826, 0.96], ["Ta", 0.5235, 0.1821, 0.9371], ["N", 0.0579, 0.902, 0.6925], ["Ta", 0.9356, 0.4572, 0.8914], ["O", 0.6593, 0.3493, 0.9603], ["O", 0.1377, 0.7963, 0.9591], ["O", 0.369, 0.1536, 0.6929], ["Ta", 0.1008, 0.4928, 0.6675], ["O", 0.9686, 0.3224, 0.6864], ["O", 0.7621, 0.3511, 0.8656], ["O", 0.9877, 0.5198, 0.6403], ["O", 0.3096, 0.7566, 0.8481], ["O", 0.1371, 0.0775, 0.8587], ["O", 0.3272, 0.6115, 0.9125], ["Ta", 0.6475, 0.6514, 0.6705], ["O", 0.8056, 0.1409, 0.644], ["Ta", 0.9788, 0.0006, 0.8856], ["O", 0.9292, 0.6888, 0.7413], ["Ta", 0.5121, 0.5034, 0.8402], ["Ta", 0.2354, 0.6926, 0.9318], ["O", 0.5849, 0.8653, 0.906], ["Al", 0.1813, 0.1583, 0.9464], ["O", 0.9424, 0.5808, 0.8219], ["Ta", 0.499, 0.4996, 0.7281], ["O", 0.125, 0.3538, 0.644], ["O", 0.1639, 0.2104, 0.7841], ["O", 0.1702, 0.1632, 0.9083], ["Al", 0.8223, 0.7197, 0.762], ["N", 0.4712, 0.8772, 0.7478], ["Al", 0.4924, 0.3112, 0.6645], ["O", 0.5026, 0.6344, 0.6993], ["O", 0.2546, 0.0015, 0.7503], ["O", 0.5048, 0.0435, 0.963], ["Al", 0.0039, 0.3218, 0.9475], ["O", 0.563, 0.3579, 0.9131], ["O", 0.7754, 0.7453, 0.699], ["Al", 0.6568, 0.4248, 0.8788], ["Al", 0.645, 0.1259, 0.6577], ["Al", 0.0187, 0.6175, 0.727], ["N", 0.1997, 0.7001, 0.7408], ["Ta", 0.8806, 0.3321, 0.7671], ["O", 0.0528, 0.6096, 0.914], ["Ta", 0.6055, 0.0582, 0.7325], ["O", 0.7714, 0.1447, 0.7546], ["O", 0.2309, 0.542, 0.6976], ["N", 0.7048, 0.541, 0.8439], ["O", 0.5656, 0.4407, 0.6946], ["O", 0.6155, 0.6299, 0.911], ["Al", 0.9161, 0.8997, 0.7135], ["Ta", 0.7032, 0.006, 0.931], ["Ta", 0.3013, 0.8757, 0.7679], ["O", 0.3437, 0.1872, 0.9608], ["O", 0.0579, 0.4967, 0.8605], ["Ta", 0.6704, 0.5362, 0.9356], ["O", 0.3581, 0.0339, 0.857], ["O", 0.3809, 0.3154, 0.7417], ["O", 0.0704, 0.4918, 0.962], ["O", 0.3753, 0.8324, 0.6924], ["O", 0.3406, 0.1971, 0.6421], ["Ta", 0.9731, 0.1647, 0.6717], ["O", 0.4914, 0.981, 0.6424], ["N", 0.1801, 0.8684, 0.647], ["O", 0.8747, 0.0257, 0.6977], ["O", 0.0484, 0.9123, 0.8101], ["O", 0.8406, 0.6811, 0.6487], ["N", 0.8634, 0.2958, 0.8135], ["O", 0.8421, 0.684, 0.9578], ["O", 0.4159, 0.9873, 0.7977], ["Ta", 0.1868, 0.0569, 0.671], ["O", 0.0483, 0.9938, 0.9616], ["Ta", 0.25, 0.414, 0.7812], ["O", 0.8623, 0.0307, 0.8049], ["Al", 0.3709, 0.1575, 0.7319], ["O", 0.0387, 0.6248, 0.6885], ["O", 0.6496, 0.1444, 0.917], ["Ta", 0.0093, 0.022, 0.7858], ["O", 0.5405, 0.5149, 0.963], ["O", 0.2938, 0.8397, 0.9059], ["O", 0.0078, 0.8778, 0.909], ["O", 0.6448, 0.0888, 0.6937], ["O", 0.4132, 0.4505, 0.8043], ["Al", 0.0115, 0.7472, 0.6681], ["Ta", 0.3476, 0.7039, 0.7216], ["O", 0.1465, 0.1932, 0.6875], ["Ta", 0.1494, 0.6308, 0.8288], ["O", 0.6732, 0.8918, 0.9627], ["Al", 0.4974, 0.6854, 0.8977], ["O", 0.8706, 0.8476, 0.8596], ["O", 0.9216, 0.4377, 0.7345], ["O", 0.9154, 0.1244, 0.8639], ["O", 0.7651, 0.4113, 0.7799], ["O", 0.3488, 0.7352, 0.9646], ["O", 0.6227, 0.0381, 0.8394], ["O", 0.9574, 0.3272, 0.9117], ["N", 0.4436, 0.3457, 0.8649], ["O", 0.569, 0.2524, 0.8224], ["Al", 0.0091, 0.8287, 0.9446], ["O", 0.4925, 0.6337, 0.8609], ["Ta", 0.7549, 0.3958, 0.8204], ["Ta", 0.3081, 0.164, 0.879], ["O", 0.0255, 0.0504, 0.6437], ["O", 0.8067, 0.7139, 0.7994], ["O", 0.2153, 0.5176, 0.8095], ["N", 0.9148, 0.9179, 0.7531]]}, "definitions": "The barrier for holes is the channel's valence edge less the insulator's, and that for electrons is the insulator's conduction edge less the channel's. By our own rule, the glass's valence edge passes over one filled level for every 20 anions, which in oxides usually puts it 0.2 to 0.7 eV under the highest, and with nitrogen can put it further. Its conduction edge passes over up to as many empty levels that are spread over fewer than ten atoms.", "run_times": ["r²SCAN and HSE06 on the channel's crystal (4 atoms): 11 s on 16 vCPUs (Intel Xeon).", "melt, quench and vibrations of the glass with PET-MAD, 6 runs (105 atoms): 2,579 to 3,092 s each on 4 vCPUs (AMD EPYC).", "r²SCAN relaxation of the glass in the DFT code, 6 runs (105 atoms): 155 to 717 s each on 16 vCPUs (AMD EPYC, Intel Xeon).", "levels of the glass in the DFT code, once with HSE06 and twice with dielectric-dependent PBE0, 6 runs (105 atoms): 257 to 639 s each on 16 vCPUs (AMD EPYC, Intel Xeon).", "melt and quench of the insulator on the channel with PET-MAD, 10 runs (291 atoms): 627 to 2,263 s each on 16 vCPUs (AMD EPYC, Intel Xeon).", "r²SCAN relaxation of the stack in the DFT code, 10 runs (381 atoms): 380 to 1,365 s each on 16 vCPUs (AMD EPYC, Intel Xeon)."]}